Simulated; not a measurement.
{"formula": "GaMo4Te4Se4", "space_group": "F-43m", "property": "magnetic ground state among collinear orders", "method": {"name": "r²SCAN", "program": "dft", "known_error": "On insulators without a U in our tests, it told rightly whether a magnet has a net moment or is an antiferromagnet in 124 of 135, missed measured ordered moments by 0.4 μB on average, and gave an order to 9 of 22 that really have none."}, "notes": ["The moments are spins alone, and a site's is that within a sphere whose radius is about 0.4 of its atom's shortest bond.", "The values with spin–orbit coupling rest on a further run, with no atom moved and the spins started along c. All the others leave it out."], "caution": "Some of these results are doubtful; see the notes after them.", "structure": {"cell": {"a": 10.74}, "sites": [["Ga", "4a", 0, 0, 0], ["Mo", "16e", 0.405, 0.405, 0.405], ["Te", "16e", 0.1372, 0.1372, 0.1372], ["Se", "16e", 0.6304, 0.6304, 0.6304]], "relaxed_in": "r²SCAN", "starting_structure": "a calculated one from the Materials Project"}, "values": {"magnetic_order": "ferromagnetic", "kind_of_order_is_decided_in_this_method": false, "net_moment_μB_per_formula_unit": 1.0, "magnetisation_T": 0.038, "site_moments_μB": {"Mo": 0.19}, "with_spin_orbit": {"sizes_of_spin_moments_μB": {"Mo": 0.19}, "net_spin_moment_μB_per_formula_unit": 0.99}, "without_it_on_the_same_k_points": {"sizes_of_spin_moments_μB": {"Mo": 0.19}, "net_spin_moment_μB_per_formula_unit": 1.0}, "list_of_orders": [{"order": "parallel spins", "energy_meV_per_magnetic_atom": 0}, {"order": "spins opposed in all of the Mo–Mo pairs at 4.74 Å", "energy_meV_per_magnetic_atom": 0.4}]}, "ground_state": {"method": "r²SCAN", "program": "dft", "energy_above_hull_meV_per_atom": 0}, "notes_on_the_results": {"notes": ["By their coarse meshes of k-points, the list's energies can be several meV off.", "The magnetic order is undecided, since the lowest states are too close to rank with confidence. One of them has opposed spins and no net moment, and the values are for another.", "This is the lowest state found from 19 collinear starts. The list's distances and energies, per Mo, are from rougher runs with fewer k-points, on one structure close to the final one. With the two compared states relaxed and with the full k-points, the best other state lies 0.3 meV per Mo higher. In the rougher runs, an opposed order at +0.4 meV per Mo has a gap in r²SCAN that is 0.10 eV wider than parallel spins'.", "Parallel spins gain 40 meV per Mo on leaving the crystal's symmetry, under which the electrons share a degenerate level's orbitals equally. That comes from filling some of those orbitals rather than others, together with the distortion, and mostly from the filling if the atoms hardly move.", "A distortion to a lower symmetry strains the crystal by up to 1.1% and shifts atoms by up to 0.07 Å, which is averaged out in the structure that is given.", "In r²SCAN, a gap as narrow as this crystal's is often half the real one, or less."]}}